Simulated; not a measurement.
{"property": "capture of carriers at a defect's level", "host": "diamond", "formula": "C", "space_group": "Fd-3m", "defect": "Zr on a site of C", "symbol": "Zr_C", "level": "(+1/0)", "series": ["Capture at the levels of Zr_C in diamond", "Capture at the (+1/0) level of Zr_C in diamond, alone and with a neighbouring defect", "Capture at the (+1/0) level of defects on a site of C in diamond", "Capture at the (+1/0) level of Zr on a group-IV site, in several hosts"], "method": "Every value is calculated by DFT, and not measured, in our plane-wave PAW DFT code. Each is under its method's name: the screened hybrid HSE06; DD-r²SCAN, which is r²SCAN with a share of 1/ε∞ = 0.173 of unscreened exact exchange; the middle-range hybrid HISS; or plain r²SCAN, whose gap is too narrow. The cell has 216 sites, on r²SCAN's lattice, with a shifted 2×2×2 k-mesh and smooth cutoffs centred on 390 eV (HSE06, DD-r²SCAN, HISS and r²SCAN). Each charge's start came from a search of many sites, shapes and spins in r²SCAN and HSE06. HSE06 relaxed those starts. To find two states that a downhill path joins, one charge's structure is then given the other charge and relaxed. Each method relaxed both states at those spins, and followed each along the line through the minima, with closed shells kept unpolarised. Lower electronic states were searched for at both minima's structures, and not at the other points. The points take a looser SCF tolerance than the default, which moved a test's energy by under 0.2 meV. Where the carrier leaves its orbital on the defect, the difference of the two curves is extended as a straight line. Levels have Kumagai and Oba's correction (Phys. Rev. B 89, 195205), and count from that method's own band edges. Cross-sections follow Alkauskas, Yan and Van de Walle (Phys. Rev. B 90, 075202), on each method's anharmonic curves. All take HSE06's electron–phonon coupling with the bands within 26 meV of the edge, uncorrected for the cell's charge, and a point charge's Sommerfeld factor at HSE06's harmonic mean mass. That analysis is by our own code. There is no spin–orbit coupling, dispersion term, vibrational entropy or narrowing of the gap by vibrations.", "lab_check": {"result": "This kind missed most of the marks that were set before it was compared with measurements. Only its levels passed. The figures are HSE06's, mostly for Si, Ge and GaN, and no gate oxide or silicon nitride was checked.", "levels": "Passed in HSE06 and DD-r²SCAN, and missed in the other two. 55 of 57 were found, and missed by 0.13 eV on average (10% of the gap), and by up to 0.67. DD-r²SCAN's missed by 0.13, HISS's by 0.18 and r²SCAN's by 0.28. Differences within a host missed by 0.14 eV, which is 90% of their mean size, though those over 0.2 eV had the right sign in 93% of pairs. The only three in oxides (Ga₂O₃ and ZnO) were all about 0.4 eV too shallow (34 to 71% of their depth). HSE06's gaps of GaN and AlN are 8% too narrow, and the other hybrids' 5 to 16% too wide. Oxides' gaps may be further off.", "relaxation_energies": "Missed. 20 were too large by 0.17 eV on average (53% of the measured mean), as an offset and not a factor, and the other hybrids' were larger still. In GaN about 0.07 eV of that comes from how the measured ones are defined. Changes within a host were good to 28%, and those over 0.1 eV had the right sign in 96% of pairs. Ten phonon energies were 37% too low, largely as they leave out the ions beyond the cell.", "light": "Missed. All 16 energies were too low, by 0.45 eV on average (17%; DD-r²SCAN's missed by 12% and HISS's by 11%) and by up to 1.3 in ZnO, though changes over 0.2 eV within a host all had the right sign. Ten widths in GaN were within 11% on average, but their order was unreliable.", "cross_sections": "Missed badly. 30 of 44 got a value. The 16 that release under three times their relaxation energy were off by a median factor of 10, and by up to 10⁵. The other 14 were off by a median factor of about 6,000, and by up to 10¹⁰ or more, nearly all too low, as were all 7 at attractive centres.", "barriers": "Missed. The cross-sections' own had a value for only 11, which missed by 0.02 eV on average, or as much as their size. Of the 16 classical barriers on the curves, 8 were under 0.1 eV, and the rest were 0.12 to 2.3 eV. So a high barrier or a small cross-section here doesn't show that the real capture is slow."}, "known_error": "A random sample, of 69 levels of 25 defects, was repeated in HSE06 in a cell about twice as large, at one k-point. In gaps over 2 eV the levels moved by 0.3% of the gap on average, the relaxation energies by 1.5% of their mean and the barriers by 5% of theirs. In narrower gaps those were 1.3%, 7% and 27%, the last mostly in a few cases. Cross-sections typically moved under twofold, but at worst by over 10⁵ (in Ge). By the later, fuller set of those repeats, about one in nine distances between the minima, and one in seven Huang–Rhys factors, moved by 10% or more. Searching 26 crossings in all coordinates changed their barriers by about 20% of their mean, and lowered 5 by over 0.1 eV. In a small cell, VASP's HSE06 repeated 172 sums of the two relaxation energies to 0.3% of their mean in the wider gaps, and to 0.5% in the narrower. In one more it ended in another electronic state, and was 55% higher. A barrier that rests on an extended curve is rough. Searching 47 defects again, with three times the random moves, found a state that was over 0.1 eV lower at 5 of their 154 stable charges (3%), all in oxides.", "definitions": "Q is the mass-weighted distance along the straight line from the higher charge's minimum (x = 0) to the lower's (x = 1). A charge's relaxation energy is its energy at the other's structure above its own minimum. Its phonon energy is from the cell's curvature along Q about that minimum, and its Huang–Rhys factor counts the phonons in its relaxation. A barrier on the curves is the least classical energy at which the two states meet, with the carrier at its band's edge. Tunnelling or a crossing off the line can make a real activation energy far lower, and a repulsive centre's field adds to it. Marcus's is (released − λ)²/4λ, for the mean relaxation energy λ, where the two are within twofold. A capture is inverted if it releases more than the final charge's relaxation energy. Light's energies are vertical ones, between the level and that band's edge. They're given where they lie in the gap and both charges keep the carrier on the defect, and don't show that it glows. A width is at half height, for a Gaussian. It takes one vibration along the line for all those in the cell, and so is narrower than they would give wherever soft and stiff ones both take part. A cross-section is for direct capture by many phonons alone, into one final structure, and is the coefficient over √(3kT/m), with the density-of-states mass. It leaves out capture through excited or hydrogen-like states, other vibrations, Auger capture and light, so a real one can be far larger. The carrier is taken to be in its band, though many oxides trap holes by themselves. A host's atom between the sites, with an empty site beside it, has sometimes just swung aside by about 1 Å, with its bonds whole. A small v is a vacancy.", "band_gap_eV": {"HSE06": 5.29, "DD-r²SCAN": 5.59, "HISS": 6.02, "r²SCAN": 4.36}, "level_above_valence_band_eV": {"HSE06": 0.47, "DD-r²SCAN": 0.62, "HISS": 0.76, "r²SCAN": 0.12}, "distance_between_the_minima_u½Å": {"HSE06": 1.32, "DD-r²SCAN": 0.83, "HISS": 0.81, "r²SCAN": 1.21}, "longest_move_of_an_atom_Å": {"HSE06": 0.12, "DD-r²SCAN": 0.12, "HISS": 0.12, "r²SCAN": 0.11}, "states": [{"charge": 1, "net_spin_μB": 1, "structure_in_HSE06": "One Zr lies 0.43 Å from a 4-fold site of C, with 12 C at 1.89 to 2.64 Å. Only an atom's twelve nearest neighbours are counted, and others may be as near as the last.", "relaxation_energy_eV": {"HSE06": 0.27, "DD-r²SCAN": 0.26, "HISS": 0.3, "r²SCAN": 0.2}, "phonon_energy_meV": {"HSE06": 36, "DD-r²SCAN": 56, "HISS": 60, "r²SCAN": 36}, "Huang_Rhys_factor": {"HSE06": 7.4, "DD-r²SCAN": 4.7, "HISS": 4.9, "r²SCAN": 5.6}}, {"charge": 0, "net_spin_μB": 0, "structure_in_HSE06": "One Zr lies 0.46 Å from a 4-fold site of C, with 12 C at 1.89 to 2.66 Å. Only an atom's twelve nearest neighbours are counted, and others may be as near as the last.", "relaxation_energy_eV": {"HSE06": 0.32, "DD-r²SCAN": 0.26, "HISS": 0.3, "r²SCAN": 0.28}, "phonon_energy_meV": {"HSE06": 40, "DD-r²SCAN": 59, "HISS": 64, "r²SCAN": 40}, "Huang_Rhys_factor": {"HSE06": 8.1, "DD-r²SCAN": 4.5, "HISS": 4.7, "r²SCAN": 6.9}}], "electron_capture": {"reaction": "Zr_C(+1) + e⁻ → Zr_C(0)", "centre": "attractive", "energy_released_eV": {"HSE06": 4.82, "DD-r²SCAN": 4.97, "HISS": 5.26, "r²SCAN": 4.24}, "barrier_rests_on_an_extended_curve_in": "HSE06 and r²SCAN", "barrier_on_the_curves_eV": {"HSE06": "over 2.5", "DD-r²SCAN": "over 2.5", "HISS": "over 2.5", "r²SCAN": "over 2.5"}, "Marcus's_barrier_eV": {"HSE06": "over 2.5", "DD-r²SCAN": "over 2.5", "HISS": "over 2.5", "r²SCAN": "over 2.5"}, "emitted_light_eV": {"HSE06": 4.5, "DD-r²SCAN": 4.7, "HISS": 4.96, "r²SCAN": 3.96}, "its_width_at_0_K_eV": {"HSE06": 0.27, "DD-r²SCAN": 0.28, "HISS": 0.31, "r²SCAN": 0.25}, "absorbed_light_that_frees_the_carrier_eV": {"HSE06": 5.09, "DD-r²SCAN": 5.23, "HISS": 5.56}, "doubts_on_the_cross_section": "In HSE06 the capture releases over three times its relaxation energy, where one vibration gives far too little, and other routes usually take over. An attractive centre often captures much faster through its hydrogen-like states.", "direct_multiphonon_cross_section_at_300_K_cm²": {"HSE06": "under 1e-24", "DD-r²SCAN": "under 1e-24", "HISS": "under 1e-24", "r²SCAN": "under 1e-24"}, "in_HSE06": {"coupling_eV_per_u½Å": 0.024, "coupling_taken_at": "Zr_C(+1)", "Sommerfeld_factor_at_300_K": 17.0}}, "hole_capture": {"reaction": "Zr_C(0) + h⁺ → Zr_C(+1)", "centre": "neutral", "energy_released_eV": {"HSE06": 0.47, "DD-r²SCAN": 0.62, "HISS": 0.76, "r²SCAN": 0.12}, "barrier_rests_on_an_extended_curve_in": "HSE06, DD-r²SCAN and HISS", "barrier_on_the_curves_eV": {"HSE06": 0.05, "r²SCAN": 0.01}, "Marcus's_barrier_eV": {"HSE06": 0.03, "DD-r²SCAN": 0.12, "HISS": 0.18, "r²SCAN": 0.01}, "emitted_light_eV": {"HSE06": 0.2, "DD-r²SCAN": 0.36, "HISS": 0.46}, "its_width_at_0_K_eV": {"HISS": 0.32}, "absorbed_light_that_frees_the_carrier_eV": {"HSE06": 0.79, "DD-r²SCAN": 0.88, "HISS": 1.05, "r²SCAN": 0.4}, "direct_multiphonon_cross_section_at_300_K_cm²": {"HSE06": 9.9e-15, "DD-r²SCAN": 1.1e-15, "HISS": 3.8e-16, "r²SCAN": 1.1e-14}, "its_range_among_the_hybrids_in_decades": 1.4, "in_HSE06": {"coupling_eV_per_u½Å": 0.071, "coupling_taken_at": "Zr_C(+1)", "Sommerfeld_factor_at_300_K": 1.0, "coefficient_at_300_K_cm³_per_s": 1.5e-07, "cross_section_cm²": {"150 K": 1e-14, "450 K": 1e-14}, "its_activation_energy_near_300_K_eV": 0.0}}, "agreement_between_methods": {"the_level_lies": {"in the gap's lower half": "HSE06, DD-r²SCAN, HISS and r²SCAN"}, "the_lower_barrier_on_the_curves_is": {"the hole's": "HSE06, DD-r²SCAN, HISS and r²SCAN"}, "the_electron's_capture_is": {"inverted": "HSE06, DD-r²SCAN, HISS and r²SCAN"}, "the_hole's_capture_is": {"inverted": "HSE06, DD-r²SCAN and HISS", "not inverted": "r²SCAN"}, "range_of_λ_among_the_hybrids_as_percent_of_its_mean": 11}, "atoms_in_HSE06": {"orbital_that_takes_the_carrier": "By Löwdin's projections at x = 0.5 and one k-point, which can make like atoms differ, it has 26% on Zr1 (mostly d), 19% on C2 (mostly p) and 19% on C1 (mostly p), and 5% on the half of the atoms that is furthest from the defect.", "bonds_and_near_distances_that_change_most_Å_from_+1_to_0": ["C1–C2 3.39 → 3.26", "C4–Zr1 2.538 → 2.663", "C5–Zr1 2.538 → 2.663", "C8–Zr1 2.797 → 2.920", "C9–Zr1 2.826 → 2.912", "C7–Zr1 2.643 → 2.568", "C6–Zr1 2.643 → 2.568"], "columns": "atom | place at x = 0, in Å from the defect's middle | move to x = 1, in Å | moments at x = 0 and 1, in μB", "nearest_atoms": ["Zr1 | 0.00 0.00 0.00 | -0.07 0.07 0.06 | 0.20 0.00", "C1 | 1.42 0.98 -0.78 | -0.02 -0.07 0.01 | 0.19 0.00", "C2 | -0.98 -1.42 -0.79 | 0.07 0.02 0.01 | 0.19 0.00", "C3 | -0.85 0.85 1.49 | -0.05 0.05 0.05 | 0.01 0.00", "C4 | 0.17 -2.05 -1.49 | 0.01 -0.01 -0.02 | 0.03 0.00", "C5 | 2.05 -0.17 -1.49 | 0.01 -0.01 -0.02 | 0.03 0.00", "C6 | -2.50 0.68 -0.55 | 0.01 0.00 0.01 | 0.00 0.00", "C7 | -0.68 2.50 -0.55 | 0.00 -0.01 0.01 | 0.00 0.00", "C8 | 1.08 -1.08 -2.35 | 0.01 -0.01 -0.01 | 0.01 0.00", "C9 | 1.98 -1.98 0.34 | 0.00 0.00 -0.01 | 0.00 0.00"]}, "curves_in_HSE06": {"columns": "x | Q in u½Å | the cell's energy in eV above its own minimum, of Zr_C(+1) | of Zr_C(0). Brackets mark a point that the curve leaves out, as one charge's electrons are changing their state there or before it, and a dash one that wasn't obtained.", "points": ["-3.13 | -4.13 | 2.645 | (4.207)", "-2.30 | -3.04 | 1.404 | (2.878)", "-1.48 | -1.96 | 0.590 | 1.780", "-0.71 | -0.94 | 0.140 | 0.910", "0.00 | 0.00 | 0.000 | 0.323", "0.25 | 0.33 | 0.017 | 0.184", "0.50 | 0.66 | 0.068 | 0.082", "0.75 | 0.99 | 0.153 | 0.021", "1.00 | 1.32 | 0.269 | 0.000", "1.65 | 2.18 | (0.241) | 0.141", "2.34 | 3.09 | – | 0.599", "3.05 | 4.03 | – | 1.402", "3.79 | 5.01 | – | 2.612"]}, "host_crystal": {"primitive_cell_Å": ["0.0000 1.7799 -1.7799", "-1.7799 -1.7799 0.0000", "0.0000 1.7799 1.7799"], "supercell_matrix": [[-3, 0, 3], [-3, 0, -3], [-3, -6, -3]], "nearest_image_Å": 10.7, "means_over_directions_in_r²SCAN": {"optical_permittivity": 5.78, "static_permittivity": 5.78}, "masses_of_one_band_and_valley_in_HSE06": {"electron": {"density_of_states": 0.48, "harmonic_mean": 0.37}, "hole": {"density_of_states": 0.61, "harmonic_mean": 0.33}}}, "run_times": ["HSE06 relaxation and search for lower electronic states in our DFT code, 3 runs (216 atoms): 20 to 26 s each on one H100.", "HSE06 in our DFT code: both charges' relaxations, the points of both curves, and the searches for lower electronic states (216 atoms): 183 s on one H100.", "HSE06 relaxation of the perfect supercell, and band edges in the primitive cell, in our DFT code (216 atoms): 9 s on one H200.", "HSE06 electron–phonon couplings with the band edges in our DFT code (216 atoms): 88 s on one H100.", "DD-r²SCAN in our DFT code: both charges' relaxations, the points of both curves, and the searches for lower electronic states (216 atoms): 235 s on one H100.", "DD-r²SCAN relaxation of the perfect supercell, and band edges in the primitive cell, in our DFT code (216 atoms): 15 s on one H200.", "HISS in our DFT code: both charges' relaxations, the points of both curves, and the searches for lower electronic states (216 atoms): 219 s on one H100.", "HISS relaxation of the perfect supercell, and band edges in the primitive cell, in our DFT code (216 atoms): 27 s on one H200.", "r²SCAN in our DFT code: both charges' relaxations, the points of both curves, and the searches for lower electronic states (216 atoms): 913 s on 32 vCPUs (AMD EPYC 9755).", "r²SCAN relaxation of the perfect supercell, and band edges in the primitive cell, in our DFT code (216 atoms): 27 s on 32 vCPUs (Intel Xeon)."]}